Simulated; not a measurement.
{"formula": "GeS2", "space_group": "I-42d", "property": "point defect", "of": {"defect": "As on Ge's site"}, "method": {"name": "r²SCAN supercell at one k-point, searched from several starting structures in PBEsol, corrected for its size, and set against HSE06's band edges", "program": "VASP 6.6.1, with our DFT code for the band edges and the permittivity, and pydefect 0.10.1 for the correction", "known_error": "Twenty donors' levels were 0.15 eV from measured ones on average, but the seven deeper than 0.1 eV were 0.4 off and the worst 1.4; formation energies were 0.5 eV off for Schottky and Frenkel pairs, nearly all in halides, and a like calculation of neutral oxygen vacancies was 0.8 eV off."}, "notes": ["Charges from +1 to −1 were calculated, in a supercell of 48 atoms whose images lie 11.4 Å apart. There, at one mean-value k-point, away from Γ, VASP relaxed seven defect structures with PBEsol, and then, with r²SCAN, the best at each charge that the defect held. A relaxation stops, often at its first step in the second functional, once it is predicted to gain under 4 meV more in the first or 8 meV in the second, and that gain is counted. One that runs out of steps may have up to 50 meV left. The size correction (after Kumagai and Oba) uses a static permittivity of 7.5 to 9.0 by axis.", "The remaining notes are on the crystal's structure and ground state.", "The measured crystal that matches it was made under high pressure, and may be only metastable at normal pressure.", "A real form can lie above another if it is made at high pressure or temperature. DFT can also misrank two forms, as r²SCAN puts rutile above anatase, and hcp Co above bcc.", "The gap in r²SCAN is typically 20 to 30% too narrow, by our tests."], "caution": "Some of these results are doubtful; see the notes after them.", "structure": {"cell": {"a": 5.676, "c": 9.018}, "sites": [["Ge", "4a", 0, 0, 0], ["S", "8d", 0.2283, 0.25, 0.125]], "relaxed_in": "r²SCAN", "starting_structure": "a measured one from the Crystallography Open Database"}, "values": {"host_band_gap_eV": 3.7, "stable_charges": [1, 0, -1], "transition_levels": [{"charges": "+1/0", "above_valence_band_eV": 1.82, "below_conduction_band_eV": 1.88}, {"charges": "0/-1", "above_valence_band_eV": 1.98, "below_conduction_band_eV": 1.72}], "formation_energy_with_fermi_level_at_valence_band_top_eV": {"+1": -0.65, "0": 1.17, "-1": 3.15}, "formation_energy_with_fermi_level_in_mid_gap_eV": 1.17, "growth_for_these_energies": {"favours_the_defect": "most", "chemical_potentials_from_elements_at_0_K_eV": {"As": -0.42, "Ge": -1.19}, "in_equilibrium_with": ["elemental S", "solid As₂S₃ from the Materials Project"]}, "unpaired_electrons": {"+1": 0, "0": 1, "-1": 0}, "capture_of_a_carrier": {"charge_before": 1, "captures": "electron", "zero_phonon_line_eV": 1.88, "relaxation_energy_eV": 0.76, "mean_phonon_energy_meV": 40, "huang_rhys_factor": 19.0, "classical_barrier_to_nonradiative_capture_eV": 0.41, "emission_peak_if_radiative_eV": 1.12, "emission_width_at_300_K_eV": 0.51}}, "ground_state": {"method": "r²SCAN", "program": "our DFT code", "energy_above_hull_meV_per_atom": 7, "magnetic_order": "none"}, "notes_on_the_results": {"notes": ["Aligned by the mean electrostatic potential, HSE06's valence-band top lies 0.39 eV below r²SCAN's, and its conduction-band bottom 0.32 eV above r²SCAN's, whose gap is 2.99 eV with the supercell's settings. Unless it is said below, a deep level stays put while those edges move, so its depth changes by that edge's shift.", "At a charge of +1, it has 4 S at 2.20 Å, where Ge had 4 S at 2.23 Å. At a charge of 0, with one unpaired electron and 73% of the atoms' spin on two S and one As, it has 4 S at 2.28 to 2.39 Å, where Ge had 4 S at 2.23 Å. At a charge of −1, it has 4 S at 2.32 to 2.54 Å, where Ge had 4 S at 2.23 Å, and lies 0.5 Å off the site.", "At a charge of +1 the defect can capture an electron from the conduction-band bottom, which frees 1.88 eV. The atoms then move, by 4.3 amu^½ Å in mass-weighted distance, and give 0.76 eV to phonons, so the emission peaks at 1.12 eV. Of that relaxation, 0.12 eV is the correction for the cell's size, mostly for the ions' polarisation beyond it. The motion and its forces are only those within the cell. By the forces that set off that motion, the phonons' mean energy is 40 meV, and so the Huang–Rhys factor is 19. That makes the band 0.41 eV wide at half its height in the cold, and 0.51 eV at 300 K. The two states' parabolas cross 0.41 eV up, which is the classical barrier to capture without light. Any error in HSE06's gap passes into these energies. Stiff modes rule the phonons' mean energy, so the Huang–Rhys factor is a lower bound. The electron is taken from its band's edge, though by this method it first traps itself in this crystal, by 0.43 eV, which would lower the zero-phonon line by as much. In our tests in GaN, this method's emission peaks were 0.15 to 0.9 eV too low.", "With the Fermi level less than 0.65 eV above the valence-band top, or less than 0.55 eV below the conduction-band bottom, its energy is below zero, so it would form until it had pushed the Fermi level back.", "The charge 0 is stable by only 0.08 eV, which is within this method's error, so it may not be stable at all. Only the nearest neighbours are listed, so longer bonds may be left out. HSE06 often makes so wide a gap too narrow, by a few tenths of an eV or, in the widest, by over 2 eV, so levels may lie further from one edge or both than is given, and one just inside the true gap may be missed. The edges' error also passes into the formation energies of charged states, and of those with a shallow or localised carrier.", "The remaining notes are on the crystal's structure and ground state.", "Its volume ends 6% larger than in the measured structure from which it began, which is beyond the usual error.", "The crystal lies 7 meV per atom above another structure of this formula, a measured one (COD 2106673) in space group P2_1/c, whose strongest bonds, judged by their lengths, form layers."]}, "run_times": {"this_property": ["Our DFT code, r²SCAN single point (6 atoms, 75 k-points): 5 s on 4 vCPUs (AMD EPYC).", "Our DFT code, HSE06 single point with band energies (6 atoms, 75 k-points, bands at 7 k-points): 40 s on 16 vCPUs (AMD EPYC).", "Our DFT code, r²SCAN single point with band energies (6 atoms, 5×5×5 k-mesh, bands at 4 k-points): 6 s on 4 vCPUs (AMD EPYC).", "Our DFT code, r²SCAN DFPT Γ-point phonons, permittivity and Born charges with their ground state (6 atoms, 75 k-points, further k-points of its own for the field's response): 14 s on 16 vCPUs (AMD EPYC).", "pydefect, finite-size charge corrections, 7 runs: 1 to 3 s each on 4 vCPUs (AMD EPYC), summing to 14 s.", "Its runs, timed or not, include those on the perfect crystal, and any on an element, but not those behind its hull of competing phases."]}}